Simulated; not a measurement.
{"formula": "YZr2N3", "space_group": "I4/mmm", "property": "surface energy and work function", "of": {"face": "(1 0 1)", "termination": "half a plane of N, with Zr at 0.54 Å, N at 1.06 Å and Y at 1.61 Å beneath it as cut"}, "method": {"name": "r²SCAN on a slab", "program": "dft", "known_error": "In our r²SCAN tests, work functions were 0.2 eV too low on average and up to 0.7 (37 faces of 16 crystals), and five elements' mean surface energies within 21% of measurement; compounds' are untested."}, "notes": ["Those differ slightly, which adds to the error of any difference between the runs, and can by itself fail a check.", "The surface stress is rough: in our test on one face of a metal, it went from 0.8 to 1.9 N/m with the mesh and the thickness.", "The cut leaves half of one plane on each side, and a face that ends in a whole plane can have very different values.", "The cut breaks 21.0 Zr–N (2.34 to 2.35 Å), 16.8 Y–Zr (3.32 Å), 16.8 Zr–Zr (3.28 to 3.31 Å), 8.4 Y–N (2.34 Å) and 4.2 Y–Y (3.31 Å) bonds per nm², for the two new faces together.", "The slab is bare and stoichiometric. A learned potential (PET-OMat) chose its cut and starting positions, from which r²SCAN relaxed it. A reconstruction may have been missed, and no other thickness was tried."], "values": {"surface_energy_J_per_m2": 2.35, "work_function_eV": 3.65, "tensile_surface_stress_averaged_over_directions_N_per_m": -0.6, "outer_atoms_move_out_from_slab_middle_A": {"N": -0.09}}, "structure": {"cell": {"a": 3.313, "c": 13.997}, "sites": [["Y", "2a", 0, 0, 0], ["Zr", "4e", 0, 0, 0.332], ["N", "2b", 0, 0, 0.5], ["N", "4e", 0, 0, 0.1712]], "relaxed_in": "r²SCAN", "starting_structure": "a calculated one from the Alexandria database", "slab": {"atoms": 60, "thickness_A": 16.1, "surface_cell": {"a": 3.31, "b": 14.38, "gamma": 90.0}}}, "ground_state": {"method": "r²SCAN", "program": "dft", "energy_above_hull_meV_per_atom": 46, "magnetic_order": "none"}, "notes_on_the_results": {"notes": ["Another cut of this face gives 2.49 J/m², as the mean of its two sides.", "Another cut of this face gives 2.3 J/m²."]}, "run_times": {"this_property": ["The learned potential PET-OMat, first guess at the structure, which DFT may not use (6 atoms): 9 s on 4 vCPUs (AMD EPYC).", "The learned potential PET-OMat, screening and relaxations of candidate slabs, 3 runs (at most 112 atoms): from 24 s (1 face) to 1.7 min (13 faces) on 16 vCPUs, summing to 2.9 min.", "r²SCAN relaxation in a fixed cell (12 atoms, 121 k-points, cell with vacuum, 6 steps): 32 s on 16 vCPUs (AMD EPYC).", "r²SCAN single point (12 atoms, 289 k-points, cell with vacuum): 40 s on 4 vCPUs (Intel Xeon 6975P-C).", "r²SCAN single point, 2 runs (6 atoms): 17 s (2,890 k-points) and 28 s (4,032 k-points) on 4 vCPUs (AMD EPYC).", "r²SCAN relaxation in a fixed cell, 4 runs (cell with vacuum): from 31 s (30 atoms, 64 k-points, 7 steps) to 96 s (60 atoms, 30 k-points, 6 steps) on 16 vCPUs (AMD EPYC), summing to 4.5 min.", "r²SCAN single point, 6 runs: from 19 s (12 atoms, 1,428 k-points) to 99 s (60 atoms, 72 k-points, cell with vacuum) on 16 vCPUs, summing to 5.3 min.", "r²SCAN single point (6 atoms, 2,856 k-points): 85 s on 4 vCPUs (Intel Xeon).", "Together these used 3.7 vCPU-hours.", "These runs were for 5 cuts of its faces together."]}}